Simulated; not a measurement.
{"reaction": "[BMe2(OEt)]2 → 2 BMe2(OEt)", "what": "Splitting the dimer of ethoxydimethylborane, in the gas", "ligands": {"Me": "methyl", "OEt": "ethoxo"}, "about": "Each species is calculated as one uncharged molecule in vacuum, in its lowest form found, whatever its form in a real solid, liquid or vapour. Molecules are chosen to fill series, and some have never been made.", "series": ["Splitting the dimer of MMe2(OEt), in the gas", "Splitting the dimer of B(OEt)Z2, in the gas", "Splitting the dimer of BMe2Z, in the gas"], "method": {"program": "The DFT code, in Gaussian basis sets, with all electrons and scalar relativity (X2C).", "structures": "Shapes, conformers and spins were searched with the learned potential OrbMol-v2. The lowest few of each spin were then relaxed in PBE0-D3(BJ), which also gave the harmonic vibrations. That used x2c-TZVPPall on C and H, and the energies' basis on other atoms.", "energies": "Single points on those structures, each with a search for lower electronic states, in x2c-TZVPPall (quadruple zeta from K on) with added diffuse functions, and with no counterpoise correction. Open shells are unrestricted, and so is a singlet where that lowers it. Each species has the spin that is lowest in ωB97M-V, which is the main method. ωB97M(2) is a double hybrid.", "CCSD(T)": "On restricted Hartree–Fock orbitals, in x2c-TZVPPall, plus MP2's change on going to x2c-QZVPPall with added diffuse functions. Hf to Hg instead have cc-pwCVTZ-PP and cc-pwCVQZ-PP, with core potentials. The valence is correlated, with any shells just under it, and the rest is frozen. It isn't extrapolated to a complete basis.", "thermal_terms": "An ideal gas at 1 bar, of rigid rotors with PBE0-D3(BJ)'s unscaled harmonic vibrations. The entropy of modes under about 100 cm⁻¹ is damped by Grimme's formula. Only one conformer counts, so entropies and free energies of floppy molecules are rough. All the methods share these terms, and the spin–orbit shift.", "charges_and_bond_orders": "Intrinsic charges and spin populations come from the DFT code's own form of intrinsic atomic orbitals, and bond orders are Wiberg–Mayer indices in similar orbitals.", "spin_orbit_coupling": "Only degenerate radicals' first-order lowering is counted, from their PBE0 orbitals, or for a free atom from the DFT code's built-in PBE atom."}, "check_against_measurements": "This reaction counts as unchecked, as the check had too few cases like it. On 20 measured enthalpies of splitting dimers (halides of Li, Na, K, Al, Ga, In, Sn and Fe, and Al2Me6), ωB97M-V is off by a mean of 5 kJ/mol (3.1%), and passes the marks that were set beforehand.", "check_of_the_search": "Of 139 random reactions that were searched again, with 2.5 times the effort and other random starts, 0 of 263 species and 2 of 32 saddles came out over 4 kJ/mol lower. The largest fall in a barrier was 41 kJ/mol (13%). The reaction enthalpies moved by a mean of 0.1 kJ/mol (0.04%). That leaves out 1 whose repeat hadn't ended.", "products_less_reactants": {"enthalpy_at_298_K_kJ_per_mol": {"ωB97M-V": 28.2, "PBE0-D3(BJ)": 24.9, "r²SCAN-D4": 20.2, "ωB97M(2)": 26.5, "CCSD(T)": 31.7}, "agreement": "The 5 values agree on its sign. They span 12 kJ/mol, or 41% of ωB97M-V's.", "its_parts_kJ_per_mol": {"ωB97M-V electronic energy": 35.6, "spin–orbit shift": 0.0, "PBE0-D3(BJ) zero-point energy": -12.1, "heating to 298 K": 4.8}, "PBE0-D3(BJ)_entropy_at_298_K_J_per_mol_K": 232, "ωB97M-V_Gibbs_energy_at_1_bar_kJ_per_mol": {"298 K": -41, "500 K": -86, "700 K": -129}, "D3(BJ)_dispersion's_part_of_PBE0's_value_kJ_per_mol": 31.2}, "ceilings_on_the_rate": {"method": "A rough ceiling, as no path was searched: the equilibrium constant, times the rate at which the two products would rejoin if every collision of hard spheres 5 Å across did so, and at most kT/h. A barrier to rejoining, a change of spin or the need to line up makes the real rate lower, perhaps by powers of ten. It's the forward rate alone, in the high-pressure limit, so a small molecule at a reactor's pressure can be far slower, and a surface far faster. The rates aren't checked against measurements, and an error of 10 kJ/mol changes one 8-fold at 300 °C. The methods share their entropies, whose error can be tenfold too, and isn't in the spread.", "200 °C": "In every method it's at the cap that kT/h sets, 10^13.0 per s, so the energies don't limit it.", "300 °C": "In every method it's at the cap that kT/h sets, 10^13.1 per s, so the energies don't limit it.", "400 °C": "In every method it's at the cap that kT/h sets, 10^13.1 per s, so the energies don't limit it."}, "species": [{"species": "[BMe2(OEt)]2", "name": "ethoxydimethylborane dimer", "formula": "C8H22B2O2", "spin": "singlet", "starts_relaxed": {"by the learned potential": 64, "by DFT, until clearly higher": 3}, "in_PBE0-D3(BJ)": {"bonds_to_the_centre": [{"ligand": "Me", "count": 4, "distances_Å": {"B–C": 1.592}, "bond_order": 0.97, "relaxed_force_constant_N_per_m": 339, "ligand's_intrinsic_charge_e": -0.18}, {"ligand": "OEt", "count": 2, "binds": "bridging", "distances_Å": {"B–O": [1.562, 1.562]}, "sum_of_those_bonds'_orders": 1.33, "ligand's_intrinsic_charge_e": -0.06}], "angles_degrees": {"C–B–C": [117], "C–B–O": [110, 111, 114], "O–B–O": [87]}, "distance_between_the_centres_Å": 2.261, "bond_order_between_the_centres": 0.03, "centre's_charge_e": {"intrinsic": 0.41, "Bader": 2.12}, "dipole_moment_D": 0.0, "highest_filled_level_eV": -7.06, "orbital_gap_eV": 6.84, "zero_point_energy_kJ_per_mol": 792.1, "entropy_at_298_K_J_per_mol_K": 517, "strongest_harmonic_infrared_bands_[cm⁻¹,km/mol]": [[1034, 287], [1043, 286], [1102, 295], [1164, 208], [1339, 199]], "atoms_Å": "B 0.000 0.000 0.000; C 1.050 0.611 1.029; H 1.822 -0.131 1.252; H 1.562 1.499 0.646; H 0.591 0.874 1.986; C -0.809 -1.292 0.460; H -1.392 -1.051 1.354; H -1.517 -1.651 -0.292; H -0.158 -2.126 0.736; C -2.521 2.902 -0.550; C -1.276 2.293 0.043; O -0.980 1.059 -0.597; H -2.382 3.133 -1.606; H -3.368 2.221 -0.455; H -2.762 3.831 -0.029; H -1.420 2.071 1.101; H -0.423 2.969 -0.047; B -0.353 0.944 -2.023; C -1.403 0.334 -3.053; H -2.174 1.077 -3.277; H -1.915 -0.553 -2.671; H -0.943 0.071 -4.010; C 0.457 2.237 -2.482; H 1.040 1.997 -3.376; H 1.165 2.594 -1.729; H -0.194 3.071 -2.756; C 2.167 -1.959 -1.474; C 0.922 -1.349 -2.066; O 0.627 -0.115 -1.426; H 2.027 -2.190 -0.417; H 3.013 -1.279 -1.569; H 2.407 -2.888 -1.994; H 1.065 -1.127 -3.125; H 0.068 -2.025 -1.976"}}, {"species": "BMe2(OEt)", "name": "ethoxydimethylborane", "formula": "C4H11BO", "spin": "singlet", "starts_relaxed": {"by the learned potential": 32, "by DFT, until clearly higher": 2}, "in_PBE0-D3(BJ)": {"bonds_to_the_centre": [{"ligand": "Me", "count": 2, "distances_Å": {"B–C": 1.576}, "bond_order": 1.0, "relaxed_force_constant_N_per_m": 359, "ligand's_intrinsic_charge_e": -0.16}, {"ligand": "OEt", "count": 1, "distances_Å": {"B–O": 1.361}, "bond_order": 1.2, "relaxed_force_constant_N_per_m": 618, "ligand's_intrinsic_charge_e": -0.17}], "angles_degrees": {"C–B–C": [123], "C–B–O": [116, 121]}, "centre's_charge_e": {"intrinsic": 0.49, "Bader": 2.12}, "dipole_moment_D": 1.32, "highest_filled_level_eV": -8.06, "orbital_gap_eV": 7.84, "zero_point_energy_kJ_per_mol": 390.0, "entropy_at_298_K_J_per_mol_K": 375, "strongest_harmonic_infrared_bands_[cm⁻¹,km/mol]": [[1181, 74], [1340, 164], [1373, 359], [1396, 84], [3137, 91]], "atoms_Å": "B 0.000 0.000 0.000; C 1.153 -1.045 -0.250; H 2.137 -0.603 -0.058; H 1.173 -1.365 -1.298; H 1.060 -1.937 0.369; C -1.160 -0.254 1.025; H -0.750 -0.413 2.028; H -1.881 0.562 1.071; H -1.692 -1.178 0.779; C 0.594 2.891 -2.209; C 0.946 1.545 -1.628; O -0.036 1.181 -0.674; H 0.556 3.649 -1.425; H -0.381 2.856 -2.697; H 1.340 3.193 -2.947; H 0.995 0.788 -2.417; H 1.930 1.580 -1.149"}}], "notes_on_the_results": {"remarks": ["The dimer is bridged by 2 OEt."]}, "run_times": ["search over shapes, conformers and spins, with the learned potential OrbMol-v2, 2 runs (17 to 34 atoms): 146 to 274 s each on 4 vCPUs (AMD EPYC).", "PBE0-D3(BJ) relaxations and vibrations, in the DFT code (34 atoms): 120 s on 16 vCPUs (AMD EPYC).", "single points in four functionals, with PBE0's charges and bond orders, in the DFT code (34 atoms): 89 s on 16 vCPUs (AMD EPYC).", "PBE0-D3(BJ) relaxations and vibrations, in the DFT code (17 atoms): 32 s on 8 vCPUs (AMD EPYC).", "single points in four functionals, with PBE0's charges and bond orders, in the DFT code (17 atoms): 38 s on 8 vCPUs (AMD EPYC).", "CCSD(T) in a triple-zeta basis, and MP2 in a quadruple-zeta one, in the DFT code (34 atoms): 64 s on one H200.", "CCSD(T) in a triple-zeta basis, and MP2 in a quadruple-zeta one, in the DFT code (17 atoms): 101 s on 16 vCPUs (AMD EPYC)."]}